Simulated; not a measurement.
{"formula": "Ge3N4", "space_group": "P6_3/m", "property": "an error bar on a formation energy", "method": {"name": "BEEF-vdW's ensemble, starting from the crystal as relaxed in r²SCAN", "program": "VASP 6.6.1", "settings": {"compare": "elements"}, "run_in": "BEEF-vdW", "as_run": ["Energies in BEEF-vdW, by VASP. Each spread is one standard deviation over its ensemble of functionals, with the structures and densities held.", "The crystal was relaxed again in BEEF-vdW, and its volume grew by 3.7%."], "by_quantity": ["formation energy: BEEF-vdW, with its ensemble's spread"], "in_general": "The crystal, its elements and competing phases are relaxed in BEEF-vdW, which has an ensemble of variants (Wellendorff et al., 2012). All variants are GGAs with the same dispersion, so their spread misses shared errors. Of our 124 nonmagnetic compounds, 65% had a measured enthalpy within one spread. BEEF-vdW's formation enthalpies averaged 0.18 eV per atom too shallow for insulators, 0.12 for carbides, nitrides and borides, and about right for intermetallics. VASP gives the energies, their parts, forces and stresses, and ASE makes the ensemble's members from the parts. Our own scripts step the structures to their minima, take differences between phases, and work out the members' spread and shares."}, "notes": ["Energies in BEEF-vdW, by VASP. Each spread is one standard deviation over its ensemble of functionals, with the structures and densities held.", "It wasn't set against any competing phase."], "values": {"formation_energy_in_BEEF-vdW_in_eV_per_atom": 0.051, "spread_of_the_formation_energy_over_BEEF-vdW's_ensemble_in_eV_per_atom": 0.11}, "structure": {"cell": {"a": 8.044, "c": 3.08}, "sites": [["Ge", "6h", 0.1714, 0.4063, 0.25], ["N", "2c", "1/3", "2/3", 0.25], ["N", "6h", 0.3306, 0.3028, 0.25]], "relaxed_in": "r²SCAN", "starting_structure": "a calculated one from the Materials Project"}, "notes_on_the_results": {"notes": ["The crystal was relaxed again in BEEF-vdW, and its volume grew by 3.7%.", "Formation energy: 0.051 eV per atom, with a spread of 0.110, from Ge (space group Fd-3m) and N₂ molecules."], "on_the_method": {"uncertainty_of_the_calculation": {"formation energy": "0.11 eV per atom"}}}, "run_times": {"this_calculation": ["VASP, BEEF-vdW single point, 2 runs (14 atoms): 60 s (54 k-points, light settings) and 2.4 min (160 k-points) on 16 vCPUs (AMD EPYC).", "The learned potential PET-OMat, finite-difference Hessian to precondition DFT's relaxation (14 atoms): 11 s on 4 vCPUs (AMD EPYC).", "VASP, BEEF-vdW relaxation (14 atoms, 54 k-points, 4 steps): 2.2 min on 16 vCPUs (AMD EPYC).", "VASP, BEEF-vdW single point with its error ensemble, 3 runs: from 20 s (2 atoms, 13×13×13 k-mesh) to 3.0 min (2 atoms, 1 k-point) on 16 vCPUs, summing to 5.7 min.", "Together these used 3.0 vCPU-hours."]}}